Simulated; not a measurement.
{"formula": "Ba2SnS4", "space_group": "P2_1/m", "property": "Mössbauer parameters", "of": {"nucleus": "119Sn"}, "method": {"name": "r²SCAN+rVV10", "program": "dft", "known_error": "In our tests its isomer shifts missed 27 measured ones by 0.12 mm/s on average, and its splittings were typically a quarter off, and too large for tin(II)."}, "notes": ["The parameters are for atoms at rest. Velocities are for the γ ray of 23.87 keV. The splitting has the sign of eQVzz, for the excited level's tabulated quadrupole moment Q of −132 mb (Stone, IAEA, INDC(NDS)-0833, 2021).", "The isomer shift is against CaSnO₃ or SnO₂, from the density at the nucleus by a straight line that is fitted to the measured shifts of 27 sites. How well it ranks similar crystals hasn't been tested.", "Spin–orbit coupling is left out, which can move the gradients at and beside Sn. In our tests it moved some heavy elements' by next to nothing, and Bi's in Bi₂Se₃ by over half.", "The remaining notes are on the crystal's structure and ground state.", "The gap in r²SCAN+rVV10 is typically 20 to 30% too narrow, by our tests."], "caution": "The crystal's structure or ground state is in some doubt; see the notes after the results.", "values": {"sites": {"Sn": {"isomer_shift_mm_per_s": 1.22, "quadrupole_splitting_mm_per_s": 0.17, "Vzz_1e21_V_per_m2": -1.98, "asymmetry": 0.54, "Vzz_axis": "at 50° to its shortest bond (to S)"}}}, "structure": {"cell": {"a": 7.099, "b": 6.939, "c": 8.787, "beta": 108.69}, "sites": [["Ba", "2e", 0.2174, 0.25, 0.0524], ["Ba", "2e", 0.2713, 0.25, 0.5684], ["Sn", "2e", 0.7742, 0.25, 0.2026], ["S", "2e", 0.5764, 0.25, 0.3761], ["S", "2e", 0.5958, 0.25, 0.9215], ["S", "4f", -0.0031, 0.0119, 0.7351]], "relaxed_in": "r²SCAN+rVV10", "starting_structure": "a calculated one from the Alexandria database"}, "ground_state": {"method": "r²SCAN+rVV10", "program": "dft", "energy_above_hull_meV_per_atom": 8, "magnetic_order": "none"}, "notes_on_the_results": {"notes": ["By Löwdin's projections, Sn's valence shell holds 1.10 s and 2.06 p electrons, of which the p orbital along the axis of Vzz holds 0.69 electrons, and the two across it 0.68 each on average. These counts move charge from anions to cations, so they compare only between sites with like neighbours, and to about 0.03 electron. In our tests an imbalance of under 0.2 electron followed the gradient poorly. In a few test crystals an s electron was worth about +3.6 mm/s of shift, and a p electron −0.4.", "The remaining notes are on the crystal's structure and ground state.", "The crystal lies 8 meV per atom above another structure of this formula, one from the Materials Project in space group P2_1/c."]}, "run_times": {"this_property": ["r²SCAN+rVV10 single point with electric field gradients (14 atoms, 96 k-points): 10 s on 16 vCPUs (AMD EPYC).", "r²SCAN+rVV10 single point (14 atoms, 96 k-points): 12 s on 16 vCPUs (AMD EPYC).", "Together these used 5.9 vCPU-minutes."]}}